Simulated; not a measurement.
{"formula": "Zr3Ru2IrGa3", "space_group": "P-62m", "property": "relaxed structure and formation energy", "method": {"name": "r²SCAN", "program": "dft", "known_error": "On alloys and other crystals with few anions or none in our tests, it missed measured formation enthalpies by 0.05 eV per atom and volumes by 1.5% on average. Its competing phases and elements may have used any of our builds. Put on one zero, their energies agreed within 0.13 meV per atom in nine of ten, but about one magnetic run in fifty ended in another state."}, "notes": ["A learned potential took the relaxation's first steps, and DFT finished it. No distortion of lower symmetry was looked for, except any that an order of spins or orbitals brings, so the crystal may be unstable against one.", "The values with spin–orbit coupling rest on a further run, with no atom moved. All the others leave it out.", "The hull is built from a list of measured and predicted phases of these elements, in the same method. Most of those were relaxed by a learned potential and then loosely by DFT, which in a few left the potential's cell as it was.", "In our tests the cohesive energies of 22 transition metals missed by 0.4 eV per atom on average, and a compound carries its elements' errors in proportion.", "The states at the Fermi level are averaged over about 0.1 eV.", "Our list of phases has no other structure of this formula, so none was compared."], "values": {"formation_energy_eV_per_atom": -0.724, "energy_above_hull_meV_per_atom": 64, "cohesive_energy_eV_per_atom": 5.76, "band_gap_eV": 0.0, "states_at_fermi_level_per_eV_per_atom": 0.62, "unenhanced_sommerfeld_coefficient_mJ_per_K2_per_mol_of_atoms": 1.47, "density_g_per_cm3": 9.55, "volume_Å3_per_atom": 16.95, "magnetic_order": "none", "formation_energy_with_spin_orbit_eV_per_atom": -0.723, "band_gap_with_spin_orbit_eV": 0.0, "states_at_fermi_level_with_spin_orbit_per_eV_per_atom": 0.59, "dimensions_of_bonding": 3, "is_polar": false, "nearest_neighbours_Å": {"Ir–Ga": 2.57, "Ru–Ga": 2.67, "Zr–Ru": 2.78}, "neighbours": {"Zr": "4 Ru at 2.78 Å, 1 Ir at 2.87 Å, 6 Ga (2 at 2.94 and 4 at 3.05 Å) and 2 Zr at 3.40 Å", "Ru": "3 Ga at 2.67 Å and 6 Zr at 2.78 Å", "Ir": "6 Ga at 2.57 Å and 3 Zr at 2.87 Å", "Ga": "2 Ir at 2.57 Å, 2 Ru at 2.67 Å and 6 Zr (2 at 2.94 and 4 at 3.05 Å)"}, "shortest_distances_of_other_pairs_Å": {"Ga–Ga": 3.35, "Ru–Ru": 3.4, "Ir–Ir": 3.4}, "lowest_mixture_of_other_formulas": [{"formula": "ZrRuGa", "space_group": "P-62m", "share_of_atoms": 0.5, "formation_energy_eV_per_atom": -0.709, "structure_is_by_analogy": true}, {"formula": "Zr3RuIr2Ga3", "space_group": "P-62m", "share_of_atoms": 0.5, "formation_energy_eV_per_atom": -0.865, "structure_is_from": "OQMD"}], "energy_above_that_mixture_meV_per_atom": 64}, "structure": {"cell": {"a": 7.203, "c": 3.396}, "sites": [["Zr", "3f", 0.3989, 0, 0], ["Ru", "2d", "1/3", "2/3", 0.5], ["Ir", "1a", 0, 0, 0], ["Ga", "3g", 0.7316, 0, 0.5]], "relaxed_in": "r²SCAN", "before_relaxation": {"source": "a calculated one from the Open Quantum Materials Database", "space_group": "P-62m", "cell": {"a": 7.266, "c": 3.387}, "sites": [["Zr", "3f", 0.3976, 0, 0], ["Ru", "2d", "1/3", "2/3", 0.5], ["Ir", "1a", 0, 0, 0], ["Ga", "3g", 0.7289, 0, 0.5]]}}, "notes_on_the_results": {"notes": ["The formation energy is relative to ω-Zr (lower in r²SCAN than its usual form), hcp Ru, fcc Ir and α-Ga.", "No lower state came from starting with parallel spins."]}, "run_times": {"relaxation_and_ground_state": ["The learned potential PET-MAD, first guess at the structure, which DFT may not use (9 atoms): 9 s on 4 vCPUs (AMD EPYC).", "r²SCAN single point, 5 runs (9 atoms): from 10 s (250 k-points, light settings) to 18 s (250 k-points, spin-polarised, light settings) on 4 vCPUs (AMD EPYC), summing to 79 s.", "r²SCAN relaxation (9 atoms, 275 k-points, 5 steps): 21 s on 4 vCPUs (AMD EPYC).", "r²SCAN relaxation (9 atoms, 735 k-points, 5 steps): 14 s on 16 vCPUs (AMD EPYC).", "r²SCAN single point with band energies (9 atoms, 432 k-points, bands at 140 k-points): 11 s on 16 vCPUs (AMD EPYC).", "r²SCAN single point with density of states (9 atoms, 144 k-points, 1,152-point k-mesh for the density of states): 17 s on 4 vCPUs (AMD EPYC).", "r²SCAN+SOC single point with density of states (9 atoms, 144 k-points, 1,152-point k-mesh for the density of states): 25 s on 16 vCPUs (AMD EPYC).", "Together these used 22 vCPU-minutes."]}}